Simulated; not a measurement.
{"fragment": "CHC", "formula": "C2H", "covered_by": "CH3C*, 4 in the cell, or 4.0 a nm²", "face": "Rh(111)", "about": "Part of a network of reactions for the thermal atomic layer deposition of Rh on itself. The slab was cut from the crystal at rev-vdW-DF2's lattice (a = 3.811 Å), and is 6.6 Å thick, with its lowest 50% of atoms held. In rev-vdW-DF2's tests of this slab with Cl, CO and an adatom, a finer k-mesh than the energies' moved an energy of adsorption by up to 0.01 eV (0.6%), a wider cell (where the site was the same) by 0.04 eV (2.1%), and more held layers by 0.06 eV (3.0%), where the percentages are of those energies' mean size. The clean slab has no moment in rev-vdW-DF2, but r²SCAN+rVV10 has a magnetic state that is 3 meV an atom lower, which isn't used.", "method": "Plane-wave PAW DFT in our DFT code. rev-vdW-DF2 made the structures and vibrations, from starts that learned potentials proposed, and r²SCAN+rVV10, optB88-vdW and RPBE are single points on those structures. optB88-vdW is close kin to rev-vdW-DF2, so their agreement shows little. RPBE has no dispersion, so it binds large fragments too weakly, to the slab and to each other. A star marks what is adsorbed. Energies are electronic, with no zero-point energy unless they say so. PET-MAD ran with D3 dispersion. The slab is Rh64, with its lowest 32 atoms held, in a cell of 1.01 nm² by 22.5 Å, with a dipole correction. Its k-mesh is 2×2 shifted for structures and 3×3 shifted for energies, which are extrapolated from a Gaussian smearing of 0.2 eV. Each energy had a search for lower electronic states. rev-vdW-DF2's also tested for a magnet, and the other methods have spin only where it found one. In a bond or a structure the slab's atoms are marked (s) and the layer's (l), and z is from the slab's highest atom under the layer alone. Atoms count as bonded within 1.22 times the sum of their covalent radii plus 0.1 Å, and hollows of different stacking aren't told apart. Wavenumbers are with the slab held still, so by the reduced mass the stretch of a bond to one of its atoms is too low, by up to about half where that atom is much the lighter. The layer is held still too, so the stretch of a heavy atom's bond to one of its light atoms can be several times too low. The layer's copies are spectators, and whatever the equation names is added to them. Every structure has that same count, which stay whole on the slab but are arranged anew, and its energy is taken against the layer alone, as its own search arranged it, which needn't be the lowest way. What is added can squeeze the spectators into the rest of a small cell, which can cost more than on a wide face at this coverage. Only a metal atom that is added, bare or in a complex, may bond to spectators, and not if one of its ligands is their like. Any other bond to one counts as another species, and so as another step. Whether such a layer would form, or last at a process's temperature, isn't tested here.", "the_layer_alone_in_rev-vdW-DF2": {"copies_by_their_bonds": {"C to 3 Rh": 4}}, "known_errors": ["Against 9 binding energies of H, O and small molecules on Ru, Rh and Ir, derived from measurements, the mean absolute error was 0.33 eV (29% of the mean size) in rev-vdW-DF2, 0.49 (43%) in r²SCAN+rVV10, 0.33 (29%) in optB88-vdW and 0.29 (25%) in RPBE. In rev-vdW-DF2, all of them were too strong. RPBE's error is mostly that of NH₃ and two alkanes, which it binds too weakly or not at all. In rev-vdW-DF2, 7 differences between them of over 0.2 eV (0.61 on average) were 25% off, and 100% had the right sign. So rev-vdW-DF2 missed our pass mark (0.2 eV and 25%, with differences under 50% off and 85% right in sign). Trends between faces are barely tested. No measured case had a halogen, a precursor or a large ligand, or was on Mo or a compound.", "That check is of clean faces. Among spectators only two values were checked, water's binding among O on Ru and CO's barrier to burning among O on Rh (with 0.44 of a layer, against the measured 0.5), and the mean absolute error was 0.18 eV (20% of the mean size) in rev-vdW-DF2, 0.33 (37%) in r²SCAN+rVV10, 0.18 (21%) in optB88-vdW and 0.27 (30%) in RPBE. These are too few for a pass.", "A lower arrangement may exist. A fragment that is no step's reactant has seldom had such a start.", "Of 161 random states and tops on covered faces, a search twice as long from another seed found one lower by over 0.1 eV for 29 (18%), by 1.12 eV at most, and only a higher one for 25. It found one for 1 of the 2 that had none.", "In 14 random cases with no spin in the narrower cells, VASP's r²SCAN+rVV10 gave the saddles' heights over their two ends within 0.008 eV of this program's on average (1.0% of their mean size), and 0.04 eV at worst."], "search": "The learned potential PET-MAD relaxed 56 starts, and then 32 changes to the lowest. Some were set aside, as a spectator broke up (1 start). Another learned potential relaxed the lowest again. DFT relaxed 5 of the proposed structures.", "reaction": "2 CH4(g) → CHC* + 3.5 H2(g)", "its_energy_eV": {"covered": {"rev-vdW-DF2": 2.61, "r²SCAN+rVV10": 2.78, "optB88-vdW": 2.71, "RPBE": 3.46, "range": "0.85 eV, 29% of their mean size (0.17 eV without RPBE)", "signs": "agree"}, "clean": {"rev-vdW-DF2": 2.44, "r²SCAN+rVV10": 2.57, "optB88-vdW": 2.57, "RPBE": 3.2}}, "rise_from_the_clean_face_eV": {"rev-vdW-DF2": 0.17, "r²SCAN+rVV10": 0.21, "optB88-vdW": 0.14, "RPBE": 0.25, "range": "0.11 eV, 57% of their mean size (0.07 eV without RPBE)", "signs": "agree"}, "in_rev-vdW-DF2": {"bonded": "C to 3 Rh (×2)", "bonded_on_the_clean_face": "C to 3 Rh (×2)", "bonds_to_the_slab_Å": {"C1–Rh(s)": [1.93, 2.04, 2.05], "C2–Rh(s)": [2.16, 2.19, 2.32]}, "own_bonds_Å": {"C1–C2": 1.39, "C2–H3": 1.09}, "bader_charge_e": -0.56, "bader_charges_e": {"C1": -0.37, "C2": -0.27, "H3": 0.08}, "work_function_eV": {"the_layer_alone": 4.1, "with_it": 4.01}, "wavenumbers_cm-1": "199 247 371 425 478 705 887 1261 3054", "to_the_nearest_spectators_Å": ["C2–H(l) 3.32", "C2–C(l) 3.41", "C1–C(l) 4.11"], "structure_Å": "C1 0.00 0.00 1.16; C2 -0.01 -1.33 1.54; H3 -0.01 -1.77 2.54; Rh(s) -1.41 -0.88 -0.05; Rh(s) 0.00 1.56 0.02; Rh(s) 1.40 -0.84 -0.05; Rh(s) 0.00 -3.13 0.06; H(l) 2.94 -1.73 3.02; C(l) 0.01 -4.73 1.23; C(l) -4.04 0.76 1.26"}, "run_times": ["a search for a fragment's layers with the learned potential PET-MAD (124 atoms): 2,012 s on 16 vCPUs (AMD EPYC).", "anneals by molecular dynamics, and relaxations with a learned potential, and not DFT (84 atoms): 97 s on one shared H100.", "relaxations with a learned potential, and not DFT, 2 runs (84 to 87 atoms): 1 to 2 s each on one shared H100.", "rev-vdW-DF2 relaxation of a slab in our DFT code, 9 runs (84 to 87 atoms): 39 to 243 s each on 16 vCPUs (AMD EPYC, Intel Xeon).", "rev-vdW-DF2 single point on a slab in our DFT code, with a search for lower electronic states, 3 runs (84 to 87 atoms): 71 to 612 s each on 16 vCPUs (AMD EPYC, Intel Xeon).", "a search for a fragment's poses with the learned potential PET-MAD (67 atoms): 129 s on 16 vCPUs (AMD EPYC).", "a search for a fragment's poses among spectators with the learned potential PET-MAD (87 atoms): 235 s on 16 vCPUs (Intel Xeon).", "r²SCAN+rVV10 single point on a slab in our DFT code, with a search for lower electronic states, 2 runs (84 to 87 atoms): 99 to 678 s each on 16 vCPUs (AMD EPYC, Intel Xeon).", "optB88-vdW single point on a slab in our DFT code, with a search for lower electronic states, 2 runs (84 to 87 atoms): 45 to 49 s each on 16 vCPUs (AMD EPYC).", "RPBE single point on a slab in our DFT code, with a search for lower electronic states, 2 runs (84 to 87 atoms): 30 to 124 s each on 16 vCPUs (AMD EPYC, Intel Xeon).", "rev-vdW-DF2 force constants of an adsorbate by finite differences in our DFT code (87 atoms): 400 s on 16 vCPUs (AMD EPYC)."]}